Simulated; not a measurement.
{"formula": "NaLi2SiF8", "space_group": "P2/m", "property": "magnetic ground state among collinear orders", "method": {"name": "r²SCAN", "program": "dft", "known_error": "On insulators without a U in our tests, it told rightly whether a magnet has a net moment or is an antiferromagnet in 124 of 135, missed measured ordered moments by 0.4 μB on average, and gave an order to 9 of 22 that really have none. Its competing phases and elements may have used any of our builds. Put on one zero, their energies agreed within 0.13 meV per atom in nine of ten, but about one magnetic run in fifty ended in another state."}, "notes": ["The moments are spins alone, and a site's is that within a sphere whose radius is about 0.4 of its atom's shortest bond.", "A label such as F1 counts that element's sites, in the structure's order.", "Where the moments lie on non-metals, the gap in r²SCAN can be far narrower than a hybrid functional's."], "caution": "Some of these results are doubtful; see the notes after them.", "structure": {"cell": {"a": 4.432, "b": 6.349, "c": 4.528, "beta": 90.06}, "sites": [["Na", "1a", 0, 0, 0], ["Li", "2l", 0.5, 0.281, 0.5], ["Si", "1b", 0, 0.5, 0], ["F", "2m", 0.3098, 0, 0.3988], ["F", "2n", 0.2536, 0.5, 0.2825], ["F", "4o", 0.2005, 0.3086, 0.8287]], "relaxed_in": "r²SCAN", "starting_structure": "a calculated one from the Alexandria database"}, "values": {"magnetic_order": "ferromagnetic", "kind_of_order_is_decided_in_this_method": false, "net_moment_μB_per_formula_unit": 1.0, "magnetisation_T": 0.091, "site_moments_μB": {"F1": 0.48}, "list_of_orders": [{"order": "spins opposed in none of the F1–F1 pairs at 2.90 Å, all at 3.99 Å and all at 6.34 Å", "energy_meV_per_magnetic_atom": -0.1}, {"order": "spins opposed in none of the F1–F1 pairs at 2.90 Å, all at 3.99 Å and 2/3 at 6.34 Å", "energy_meV_per_magnetic_atom": -0.1}, {"order": "spins opposed in none of the F1–F1 pairs at 2.90 Å, none at 3.99 Å and 1/3 at 6.34 Å", "energy_meV_per_magnetic_atom": 0.0}, {"order": "parallel spins", "energy_meV_per_magnetic_atom": 0}]}, "ground_state": {"method": "r²SCAN", "program": "dft", "energy_above_hull_meV_per_atom": 45}, "notes_on_the_results": {"notes": ["By their coarse meshes of k-points, the list's energies can be several meV off.", "The lowest orders that were compared lie within 1 meV per magnetic atom of each other, so in this method the crystal would order only below about 10 K, if at all, unless other pairs of spins couple more strongly.", "The magnetic order is undecided, since the lowest states are too close to rank with confidence. One of them has opposed spins and no net moment, and the values are for another.", "No state is clearly lower than this one, of those found from 17 collinear starts. The list's distances and energies, per magnetic atom, are from rougher runs with fewer k-points, on the structure relaxed from parallel spins. With the full k-points, and relaxed only where that promised a gain, the best other state lies 0.1 meV per magnetic atom lower. That is so slight that parallel spins are shown by convention. The gap depends on the order: in r²SCAN and on the same k-points, another state, with opposed spins and no net moment, has a gap that is 0.07 eV wider. In the rougher runs, an opposed order at +0.4 meV per magnetic atom has a gap in r²SCAN that is 0.22 eV wider than parallel spins'. The list leaves out further states, from +0.4 up. The atoms that count as magnetic here are 1/4 of the F."]}}